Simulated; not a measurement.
{"formula": "KCuMnTe3", "space_group": "P2_1/m", "property": "magnetic ground state among collinear orders", "method": {"name": "r²SCAN+rVV10", "program": "dft", "known_error": "On metals of V to Ni other than oxides and halides in our tests, it told rightly whether a magnet has a net moment or is an antiferromagnet in 82 of 96, made strong magnets' net moments 14% too large on average, and gave moments to 13 of 22 that have no magnetic order. Its competing phases and elements may have used any of our builds. Put on one zero, their energies agreed within 0.13 meV per atom in nine of ten, but about one magnetic run in fifty ended in another state."}, "notes": ["The moments are spins alone, and a site's is that within a sphere whose radius is about 0.4 of its atom's shortest bond.", "A label such as Te1 counts that element's sites, in the structure's order.", "The values with spin–orbit coupling rest on a further run, with no atom moved and the spins started along c. All the others leave it out.", "The polarisation is averaged over about 0.1 eV.", "Moments that are too large can reverse the polarisation's sign, as they do in iron.", "In our tests, without rVV10, r²SCAN made most magnetic metals' net moments too large, a few by over half. A weak moment can be several times too large, and even a large one may not be real."], "caution": "Some of these results are doubtful; see the notes after them.", "structure": {"cell": {"a": 9.062, "b": 4.031, "c": 9.865, "beta": 111.02}, "sites": [["K", "2e", 0.2181, 0.25, 0.2609], ["Cu", "2e", 0.0682, 0.25, 0.587], ["Mn", "2e", 0.6817, 0.25, 0.1518], ["Te", "2e", 0.1204, 0.25, 0.8682], ["Te", "2e", 0.5321, 0.25, 0.8568], ["Te", "2e", 0.7646, 0.25, 0.4462]], "relaxed_in": "r²SCAN+rVV10", "starting_structure": "a calculated one from the Alexandria database"}, "values": {"magnetic_order": "ferromagnetic", "kind_of_order_is_decided_in_this_method": true, "net_moment_μB_per_formula_unit": 3.26, "magnetisation_T": 0.23, "site_moments_μB": {"Cu": -0.04, "Mn": 3.79, "Te1": -0.11, "Te2": -0.2, "Te3": -0.06}, "spin_polarisation_at_fermi_level_percent": 66, "with_spin_orbit": {"sizes_of_spin_moments_μB": {"Mn": 3.81, "Te": {"from": 0.06, "to": 0.19}}, "net_spin_moment_μB_per_formula_unit": 3.3}, "without_it_on_the_same_k_points": {"sizes_of_spin_moments_μB": {"Mn": 3.79, "Te": {"from": 0.07, "to": 0.2}}, "net_spin_moment_μB_per_formula_unit": 3.2}, "list_of_orders": [{"order": "parallel spins", "energy_meV_per_magnetic_atom": 0}, {"order": "spins opposed in none of the Mn–Mn pairs at 4.03 Å, none at 4.10 Å, all at 7.49 Å and none at 7.66 Å", "energy_meV_per_magnetic_atom": 8.0}, {"order": "spins opposed in none of the Mn–Mn pairs at 4.03 Å, none at 4.10 Å, none at 7.49 Å and half at 7.66 Å", "energy_meV_per_magnetic_atom": 9.8}, {"order": "spins opposed in none of the Mn–Mn pairs at 4.03 Å, none at 4.10 Å, none at 7.49 Å and all at 7.66 Å", "energy_meV_per_magnetic_atom": 21}, {"order": "spins opposed in all of the Mn–Mn pairs at 4.03 Å, half at 4.10 Å, half at 7.49 Å and half at 7.66 Å", "energy_meV_per_magnetic_atom": 46}]}, "ground_state": {"method": "r²SCAN+rVV10", "program": "dft", "energy_above_hull_meV_per_atom": 35}, "notes_on_the_results": {"notes": ["By their coarse meshes of k-points, the list's energies can be several meV off.", "This is the lowest state found from ten collinear starts. The list's distances and energies, per Mn, are from rougher runs with fewer k-points, on the structure relaxed from parallel spins. With the full k-points, and relaxed only where that promised a gain, the best other state lies 9.3 meV per Mn higher. The list leaves out further states, from +26 up."]}}